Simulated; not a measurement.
{"material": "amorphous Ge₂₉Ga₂₆Si₁₄Te₃₁", "family": "selector and phase-change alloys", "design": {"base": "Ge", "second": "Te", "second_percent": 31, "third": "Si", "third_percent": 14, "fourth": "Ga", "fourth_percent": 26}, "nominal_atomic_percent": {"Ga": 26.0, "Ge": 29.0, "Si": 14.0, "Te": 31.0}, "method": "One cell of this glass, which learned potentials quenched from the melt and DFT then relaxed. One cell's values scatter about the glass's. The melts were cooled under a load, which was chosen to bring six trial glasses near their measured densities. So fast a quench leaves more disorder than a real glass has, and the composition may really crystallise or unmix. VASP then calculated the cells in r²SCAN+rVV10 at one k-point, without spin. A cell counts as relaxed if no force is over 0.15 eV/Å. A learned potential proposes how the ions follow a strain or a field, and directions in which it slides are pinned. That can leave one cell's modulus a fifth too high. The moduli are Voigt's averages, an upper bound. Neighbours are counted within 0.4 Å of the sum of their covalent radii but not across four-membered rings, and their means are over the atoms. The mean bond length averages each kind of bond's median. The formation energy is from the elements' crystals and molecules, whose runs had their own cutoff and k-meshes, with no correction. The electrons' responses are plain r²SCAN's. The spectrum is of independent electrons on a finer mesh, with the empty bands raised by HSE06's shift. Tauc's line is fitted where α is 100,000 to 400,000 per cm. The index is at 1550 nm, from that spectrum alone. The index leaves out the defects' absorption, below the Tauc gap or under 0.25 eV in r²SCAN. A nearly gapless cell's index can be a fifth from the others'.", "check_against_measurements": {"summary": "Against measurements on chalcogenide films and glasses, this method's mean error, and its root-mean-square error in a change, were: density 3% low and 4% (32 cases, and 1 with no value); Young's modulus 14% low and 20% (32 cases); index 7% high and 11% (18 cases); dielectric constant κ 4% high and 24% (8 cases, and 2 with no value); Tauc gap 22% low and 29% (27 cases). Over amorphous materials of all sorts, they were 1% high and 2% for 50 bond lengths, and 1% high and 13% for 53 coordination numbers. Between like materials the Tauc gap did no better than predicting no change. There were too few cases to judge dielectric constant κ. No formation energy or thermal conductivity was compared.", "properties": {"density": {"bar": "met", "least_change_taken_as_resolved": "10%"}, "Young's modulus": {"bar": "missed, with an error in a change of 20%, against a bar of 13% and 44% for predicting no change", "least_change_taken_as_resolved": "22%"}, "refractive index": {"bar": "missed, with an error in a change of 11%, against a bar of 3.5% and 22% for predicting no change", "least_change_taken_as_resolved": "13%"}, "mean bond length": {"bar": "missed, with an error in a change of 2.7% among films, against a bar of 2% and 22% for predicting no change", "least_change_taken_as_resolved": "4%"}, "mean coordination number": {"bar": "missed, with an error in a change of 13% (15% among films), against a bar of 10% and 69% for predicting no change", "least_change_taken_as_resolved": "17%"}}, "failed": {"Tauc gap, between like materials": "an error in a change of 29%, against a bar of 9% and 24% for predicting no change"}}, "atoms_in_the_cell": {"Ga": 26, "Ge": 29, "Si": 14, "Te": 31}, "density_g_per_cm3": 5.107, "youngs_modulus_gpa": 56.504, "mean_coordination": 3.62, "mean_bond_length_angstrom": 2.559, "formation_energy_ev_per_atom": -0.011, "static_dielectric_constant": 20.398, "refractive_index": 4.333, "tauc_gap_ev": 0.627, "bulk_modulus_gpa": 36.79, "shear_modulus_gpa": 22.71, "electronic_dielectric_constant": 15.086, "hse06_gap_between_levels_at_gamma_ev": 0.864, "failures": [], "structure_from_the_learned_potential": {"cubic_cell_side_angstrom": 13.86, "positions_angstrom": {"Ga": [[1.64, 9.409, 2.714], [7.335, 9.7, 0.906], [7.062, 1.161, 0.517], [5.014, 13.552, 7.186], [9.796, 9.263, 6.531], [11.076, 5.99, 0.767], [8.221, 0.04, 6.853], [4.013, 7.575, 5.666], [1.679, 13.037, 4.869], [0.618, 10.835, 13.512], [8.93, 13.489, 0.736], [10.942, 10.239, 2.358], [10.495, 11.192, 7.814], [1.585, 5.144, 13.07], [8.265, 6.3, 2.317], [3.345, 9.178, 11.786], [11.001, 8.891, 0.312], [12.435, 3.961, 6.926], [4.906, 4.9, 1.102], [2.124, 4.143, 5.892], [12.064, 12.835, 10.271], [0.599, 7.242, 2.147], [12.424, 3.492, 2.95], [1.632, 0.635, 8.872], [0.855, 10.436, 7.588], [6.435, 2.426, 4.538]], "Ge": [[8.64, 12.194, 12.456], [12.493, 12.137, 2.635], [10.495, 10.604, 12.417], [3.677, 9.373, 4.085], [6.914, 2.442, 12.276], [5.768, 0.503, 11.025], [11.38, 13.859, 1.257], [5.504, 10.138, 11.097], [11.08, 9.024, 4.488], [8.781, 3.447, 4.983], [1.793, 4.305, 8.379], [11.415, 6.625, 4.637], [13.178, 2.31, 12.348], [3.4, 1.567, 10.448], [6.0, 4.751, 12.697], [3.887, 3.776, 9.491], [5.447, 8.895, 2.293], [4.566, 3.766, 5.471], [7.073, 5.532, 7.919], [11.995, 13.051, 6.992], [10.02, 5.013, 10.985], [10.349, 1.004, 7.442], [4.624, 5.612, 10.887], [10.11, 0.538, 9.854], [2.609, 6.831, 11.555], [0.015, 12.687, 8.62], [8.209, 5.934, 12.668], [0.467, 7.858, 7.49], [5.441, 5.904, 4.751]], "Si": [[13.135, 12.57, 4.908], [7.442, 6.583, 5.81], [9.214, 4.837, 8.672], [9.162, 5.773, 4.474], [5.88, 6.519, 2.536], [8.07, 13.306, 10.455], [0.874, 11.549, 1.896], [8.843, 7.703, 0.43], [5.842, 6.958, 9.334], [6.594, 11.147, 12.963], [12.433, 6.405, 6.832], [5.437, 3.805, 7.677], [10.103, 3.343, 7.03], [12.509, 5.864, 2.673]], "Te": [[10.448, 7.131, 8.294], [13.493, 10.012, 5.121], [4.077, 8.301, 8.176], [3.179, 11.139, 6.04], [12.366, 12.495, 12.927], [2.202, 4.974, 1.735], [7.461, 8.518, 10.473], [0.746, 6.36, 9.665], [3.471, 8.662, 0.537], [8.585, 11.479, 2.496], [1.788, 11.161, 11.258], [9.661, 2.419, 11.734], [6.474, 13.561, 4.928], [1.494, 6.683, 5.308], [11.588, 10.156, 10.04], [2.597, 13.31, 2.46], [0.025, 2.729, 5.085], [7.322, 9.087, 5.757], [13.652, 2.713, 9.067], [4.522, 12.107, 9.409], [2.147, 2.459, 12.629], [13.358, 1.745, 1.18], [13.509, 8.335, 13.464], [2.814, 1.021, 6.522], [12.817, 4.995, 12.599], [9.107, 4.21, 0.759], [5.14, 13.163, 13.478], [6.634, 1.674, 8.378], [7.941, 11.739, 8.436], [10.394, 1.927, 3.599], [5.375, 2.402, 2.108]]}}, "structure_relaxed_by_dft": {"cubic_cell_side_angstrom": 13.905, "positions_angstrom": {"Ga": [[1.522, 9.467, 2.837], [7.352, 9.687, 0.96], [6.995, 1.122, 0.532], [5.085, 13.642, 7.228], [9.856, 9.286, 6.545], [10.902, 5.939, 0.853], [8.272, 0.007, 6.854], [4.109, 7.615, 5.719], [1.699, 13.092, 4.928], [0.649, 10.918, 13.554], [8.918, 13.548, 0.75], [10.999, 10.34, 2.398], [10.581, 11.179, 7.882], [1.967, 5.174, 13.01], [8.26, 6.378, 2.381], [3.376, 9.284, 11.842], [11.078, 9.054, 0.342], [12.531, 3.944, 6.891], [4.938, 4.884, 1.14], [2.184, 4.235, 5.829], [12.144, 12.837, 10.322], [0.514, 7.39, 1.986], [12.498, 3.566, 2.935], [1.678, 0.596, 8.921], [0.904, 10.461, 7.67], [6.498, 2.427, 4.543]], "Ge": [[8.672, 12.26, 12.514], [12.545, 12.25, 2.611], [10.575, 10.758, 12.528], [3.658, 9.38, 4.104], [6.838, 2.342, 12.288], [5.768, 0.337, 11.065], [11.367, 0.086, 1.304], [5.589, 10.114, 11.196], [11.14, 9.104, 4.516], [8.844, 3.498, 4.994], [1.868, 4.281, 8.331], [11.496, 6.682, 4.624], [12.956, 2.554, 12.264], [3.42, 1.569, 10.512], [5.962, 4.668, 12.724], [3.952, 3.748, 9.496], [5.391, 8.914, 2.284], [4.636, 3.75, 5.477], [7.174, 5.506, 8.004], [12.055, 13.063, 7.017], [9.753, 4.796, 11.162], [10.412, 0.989, 7.453], [4.662, 5.61, 10.885], [10.137, 0.454, 9.852], [2.667, 6.944, 11.42], [0.025, 12.715, 8.631], [8.172, 5.814, 12.93], [0.436, 7.88, 7.529], [5.529, 5.897, 4.824]], "Si": [[13.179, 12.616, 4.916], [7.529, 6.583, 5.89], [9.375, 4.865, 8.707], [9.236, 5.835, 4.516], [5.863, 6.551, 2.58], [8.094, 13.269, 10.455], [0.894, 11.605, 1.914], [8.95, 7.723, 0.443], [5.913, 6.969, 9.377], [6.667, 11.13, 13.043], [12.489, 6.412, 6.832], [5.528, 3.778, 7.693], [10.172, 3.339, 7.036], [12.533, 5.929, 2.609]], "Te": [[10.55, 7.165, 8.334], [13.591, 10.06, 5.134], [4.137, 8.349, 8.243], [3.165, 11.175, 6.111], [12.462, 12.683, 12.986], [2.11, 5.054, 1.676], [7.533, 8.524, 10.518], [0.783, 6.298, 9.632], [3.445, 8.642, 0.49], [8.599, 11.52, 2.5], [1.831, 11.279, 11.296], [9.619, 2.228, 11.833], [6.495, 13.581, 4.927], [1.527, 6.768, 5.309], [11.586, 10.165, 10.155], [2.595, 13.385, 2.505], [0.092, 2.761, 5.033], [7.389, 9.09, 5.645], [13.739, 2.715, 9.05], [4.583, 12.128, 9.424], [1.997, 2.526, 12.594], [13.279, 1.899, 1.038], [13.53, 8.404, 13.415], [2.87, 1.029, 6.579], [12.194, 5.235, 12.336], [8.967, 4.093, 0.958], [5.13, 13.115, 13.505], [6.727, 1.651, 8.429], [7.975, 11.716, 8.426], [10.568, 1.92, 3.782], [5.33, 2.373, 2.142]]}}, "run_times": ["melt and quench on a learned NEP in LAMMPS, and an anneal on PET-MAD-S 1.6, 6 runs (100 atoms): 789 to 1,217 s each on 4 vCPUs (AMD EPYC, Intel Xeon).", "r²SCAN+rVV10 relaxation in VASP, 6 runs (100 atoms): 441 to 1,287 s each on 16 vCPUs (AMD EPYC).", "r²SCAN response to a field in VASP, 2 runs (100 atoms): 964 to 2,078 s each on 16 vCPUs (AMD EPYC, Intel Xeon).", "r²SCAN+rVV10 force constants in VASP, 2 runs (100 atoms): 639 to 857 s each on 16 vCPUs (AMD EPYC, Intel Xeon).", "r²SCAN+rVV10 elastic constants in VASP, 6 runs (100 atoms): 699 to 1,051 s each on 16 vCPUs (AMD EPYC, Intel Xeon).", "HSE06 levels in VASP, 4 runs (100 atoms): 96 to 183 s each on 16 vCPUs (AMD EPYC, Intel Xeon).", "r²SCAN optical spectrum in VASP, 4 runs (100 atoms): 288 to 494 s each on 16 vCPUs (AMD EPYC, Intel Xeon).", "r²SCAN response to a field in VASP, with no result, 2 runs: 58 to 119 s each on 16 vCPUs (AMD EPYC)."]}